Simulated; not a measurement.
{"formula": "Ba2Pt6InAl", "space_group": "R-3m", "property": "electric field gradients and quadrupole couplings", "method": {"name": "r²SCAN", "program": "dft", "known_error": "These runs use's own PAW data, which differ from the ground state's."}, "notes": ["The gradients are for atoms at rest. Vzz is the tensor's principal value of largest size. A coupling is the size of eQVzz/h, for the isotope's tabulated quadrupole moment Q (Stone, IAEA, INDC(NDS)-0833, 2021).", "Spin–orbit coupling is left out, which can move the gradients at and beside Pt and In. In our tests it moved some heavy elements' by next to nothing, and Bi's in Bi₂Se₃ by over half.", "We haven't compared a gradient at Pt with measurement, so the known error doesn't cover it."], "caution": "Some of these results are doubtful; see the notes after them.", "values": {"sites": {"Ba": {"Vzz_1e21_V_per_m2": -6.35, "asymmetry": 0.0, "isotope": "137Ba", "quadrupole_coupling_size_MHz": 36.2, "highest_NQR_line_MHz": 18.1}, "Pt": {"Vzz_1e21_V_per_m2": 25.8, "asymmetry": 0.64}, "In": {"Vzz_1e21_V_per_m2": -22.6, "asymmetry": 0.0, "isotope": "115In", "quadrupole_coupling_size_MHz": 421, "highest_NQR_line_MHz": 70.2}, "Al": {"Vzz_1e21_V_per_m2": 5.44, "asymmetry": 0.0, "isotope": "27Al", "quadrupole_coupling_size_MHz": 19.3, "highest_NQR_line_MHz": 5.78}}}, "structure": {"cell": {"a": 6.801, "c": 17.256}, "sites": [["Ba", "6c", 0, 0, 0.2913], ["Pt", "18h", 0.1334, 0.8666, 0.1264], ["In", "3a", 0, 0, 0], ["Al", "3b", 0, 0, 0.5]], "relaxed_in": "r²SCAN", "starting_structure": "a calculated one from the Alexandria database"}, "ground_state": {"method": "r²SCAN", "program": "dft", "energy_above_hull_meV_per_atom": 80, "magnetic_order": "none"}, "notes_on_the_results": {"notes": ["By Löwdin's projections in the DFT code, Pt's d orbitals hold 9.11 electrons, and dxy + dx²−y² − (dxz + dyz)/2 − dz² is −0.13, with z along the axis of Vzz. These counts move charge from anions to cations, so they compare only between sites with like neighbours, and to about 0.03 electron. A positive imbalance makes Vzz more positive, but uneven p orbitals, which aren't counted, often outweigh it.", "The gradient at Pt is what is left of large parts that cancel.", "At Ba, In and Al, a coarser mesh of k-points may change the gradient by up to a quarter, or by 0.04 × 10²¹ V/m² where it is small.", "The remaining notes are on the crystal's structure and ground state.", "The crystal's relaxation began in space group C2/m with 10 atoms in the primitive cell, and ended within 0.03 Å of the higher symmetry of space group R-3m.", "Spin–orbit coupling takes the ground state's density of states at the Fermi level from 0.19 to 0.12 per eV per atom."]}, "run_times": {"this_property": ["r²SCAN single point with electric field gradients (10 atoms, 12×12×12 k-mesh): 97 s on 16 vCPUs (Intel Xeon).", "r²SCAN single point with electric field gradients on a coarser k-mesh as a check (10 atoms, 864 k-points): 2.4 min on 4 vCPUs (Intel Xeon).", "r²SCAN single point (10 atoms, 384 k-points): 21 s on 16 vCPUs (AMD EPYC).", "Together these used 41 vCPU-minutes."]}}